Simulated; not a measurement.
{"material": "amorphous SiO₂/largely crystalline HfO₂ with an oxide layer of 75% Sc and 25% In", "family": "dipole layers between amorphous silica and largely crystalline hafnia", "design": {"dopant": "Sc", "codopant": "In", "share": 25}, "added_cations_1e14_per_cm2": {"In": 1.81, "Sc": 5.44}, "method": "Learned potentials made this structure. NEP89 quenched the two films, and PET-MAD relaxed them, and then, with every mass set to 25 u, melted the middle of the stack at 5000 K, held it at 3200 K for 4.5 ps, cooled it to 1400 K in 9 ps and then to 100 K, and relaxed it. r²SCAN at 500 eV (PAW, Γ point, dipole correction) then relaxed it for up to 12 steps, towards 0.12 eV/Å. Atoms tagged 0 stayed where the potentials put them, and those tagged 2 moved as one body. The undoped stacks' and crystalline oxides' values were calculated beforehand in the DFT code, with the same PAW files. A threshold shift is the vacuum step of a blank, which is the same stack with a layer of HfO₂, less this stack's.", "check_against_measurements": "This method missed its check: for six elements, differences between mean shifts were 0.32 V off, where 0.25 was allowed and predicting no change gives 0.44. That supports a large change's direction, and not its size. The other quantities are unchecked. No measured shift was compared for In. Measured with Sc alone, in other stacks: −0.05 V for a whole film of its oxide, with fixed charge taken out (Adachi et al., ECS Transactions 11(4), 157, 2007).", "limits": "There is no silicon channel, gate metal or fixed charge, and the layer was put at the interface by hand. The potentials have no explicit long-range electrostatics. PET-MAD's energies favour large dipoles more than r²SCAN's do, so it probably exaggerates differences between layers. The slab's free faces can set its gap. The melt's height is fixed by an assumed volume for each oxide, which the added thickness mostly repeats.", "note": "This is one small glass. Its step scatters from glass to glass by 0.6 to 1.2 V, depending on the layer, so only the mean of many is a prediction. A state's shares are as the DFT code divides it among the atoms, and another division would give other shares.", "zero_of_the_shifts": "The blank only adds HfO₂ to HfO₂, which should shift nothing, yet its vacuum step lies 0.26 ± 0.05 V from that of the stack with no layer, for an unknown cause. So the zero of these shifts is unsure by about that much, and those from the blank were mostly more negative than the measured ones. This layer's mean shift is negative from the blank and positive from the stack with no layer, so the calculation doesn't show which way it moves a threshold.", "threshold_shift_of_all_cells_V": {"mean": -0.006, "standard_error": 0.071, "cells": 124, "mean_from_the_stack_with_no_layer": 0.261}, "left_out_of_the_mean_because": "the gap was under 0.2 eV", "r2SCAN": {"vacuum_step_hafnia_less_silica_eV": -2.97, "slab_gap_eV": 0.046, "highest_filled_state_shares": {"Si": 0.05, "O": 0.95, "Hf": 0.0, "In": 0.0, "Sc": 0.0}, "lowest_empty_state_shares": {"Si": 0.03, "O": 0.53, "Hf": 0.1, "In": 0.29, "Sc": 0.06}, "threshold_shift_V": 1.369, "largest_force_left_eV_per_angstrom": 0.12, "dopants": {"In": {"effective_coordination_number": 4.64, "oxygen_bond_angstrom": 2.124, "share_of_its_oxygens_on_Si": 0.56, "share_of_its_oxygens_on_Hf": 0.44}, "Sc": {"effective_coordination_number": 4.89, "oxygen_bond_angstrom": 2.06, "share_of_its_oxygens_on_Si": 0.36, "share_of_its_oxygens_on_Hf": 0.59}}, "Si_O_Si_bridges": 43, "oxygens_on_one_Si": 10, "O_O_bonds": 0}, "structure_from_the_learned_potentials": {"cell_angstrom": [10.5, 10.5, 28.0], "elements": "Si Si Si Si O Si O O O O O O O O Si O Si O O O O Si Si O Si O Si Si O Si O Si O O Si O O Si Si O Si O O O Si O Si O O O O O O O O Si O O O Si O O O O O O Si O O O Si O O O O Hf Hf Hf O O Hf O Hf O Hf O O Hf O O Hf Hf O O Hf Hf O O Hf Hf O O O O Hf O O Hf O Hf O O Hf O O O O O O O Hf O O O O Hf Hf O O O O O Hf Hf O O O O O O O O Hf Hf In Sc O O O O O O O Sc O Sc O O Sc In Sc O O Sc", "tags": "10110101010010101001100110010000001010010001110011011111001011010101111012222222211112211112212111111122111221212121221211121121221112221212222211111111111111111111", "positions_angstrom": [[5.406, 0.156, 11.434], [0.029, 0.477, 6.032], [4.728, 2.717, 12.842], [1.401, 1.082, 9.683], [0.359, 4.674, 5.393], [7.382, 1.301, 13.03], [9.82, 3.483, 7.415], [8.807, 1.903, 13.483], [0.684, 6.24, 7.602], [6.943, 0.806, 11.541], [0.181, 1.954, 5.38], [3.672, 9.9, 7.684], [10.099, 7.355, 9.998], [10.15, 7.222, 5.404], [5.345, 5.351, 11.322], [7.643, 7.976, 5.482], [10.311, 6.076, 8.973], [6.54, 6.491, 7.28], [8.519, 3.264, 5.112], [4.952, 10.363, 9.917], [0.349, 9.129, 11.632], [5.299, 6.483, 8.292], [2.772, 0.63, 7.082], [6.753, 5.276, 12.132], [7.98, 8.839, 13.523], [7.267, 3.893, 7.334], [9.726, 9.904, 8.553], [3.269, 7.152, 12.911], [4.418, 3.445, 7.783], [9.18, 8.419, 5.908], [9.658, 9.838, 5.232], [4.358, 3.107, 6.213], [4.987, 6.878, 5.201], [2.139, 1.494, 8.311], [10.149, 3.618, 10.582], [1.559, 10.446, 6.24], [5.266, 9.339, 12.326], [0.732, 6.16, 5.972], [6.57, 6.749, 5.691], [5.186, 8.025, 8.825], [3.713, 6.039, 5.864], [9.44, 8.628, 7.527], [3.912, 6.239, 7.468], [4.594, 3.952, 11.796], [4.17, 9.222, 9.065], [2.527, 8.627, 12.495], [8.556, 4.02, 8.289], [9.779, 0.637, 7.476], [4.461, 1.327, 12.07], [9.932, 3.992, 12.16], [2.232, 6.563, 5.471], [8.162, 3.631, 15.358], [5.489, 5.613, 9.703], [8.313, 8.401, 11.982], [8.725, 3.346, 9.781], [9.462, 8.568, 10.868], [7.074, 5.351, 5.041], [8.817, 5.601, 8.612], [7.824, 5.549, 19.273], [9.993, 3.36, 5.803], [0.443, 4.88, 9.898], [2.188, 0.412, 10.98], [3.708, 4.437, 5.516], [0.678, 10.134, 9.265], [3.584, 1.677, 6.124], [0.528, 2.262, 10.326], [7.146, 3.866, 5.709], [4.282, 6.527, 11.853], [2.852, 8.622, 9.908], [8.799, 9.656, 9.843], [1.962, 9.299, 11.067], [5.812, 2.971, 5.479], [9.624, 0.727, 17.005], [0.804, 6.651, 22.906], [7.807, 6.65, 22.899], [4.306, 0.032, 21.428], [6.056, 2.696, 22.529], [7.806, 0.034, 21.43], [6.056, 4.167, 21.136], [9.558, 6.695, 20.943], [9.555, 2.696, 22.536], [3.747, 2.834, 14.117], [4.42, 9.636, 17.57], [7.857, 2.879, 18.879], [0.822, 9.513, 17.52], [6.057, 6.694, 20.943], [9.557, 4.167, 21.145], [4.419, 4.301, 17.718], [9.318, 5.821, 13.987], [4.293, 5.549, 19.323], [9.673, 2.157, 15.408], [7.807, 5.282, 21.426], [7.802, 3.844, 22.956], [2.887, 5.713, 17.204], [0.806, 5.284, 21.432], [7.726, 4.307, 17.348], [4.301, 2.848, 19.13], [0.876, 0.767, 14.694], [1.019, 4.318, 17.297], [2.578, 1.726, 18.863], [0.813, 8.077, 18.94], [0.718, 3.36, 15.158], [2.553, 1.447, 20.946], [2.555, 9.42, 21.145], [9.62, 1.789, 18.821], [2.68, 8.363, 17.265], [2.406, 0.47, 17.261], [0.804, 0.034, 21.432], [6.058, 1.444, 20.946], [6.084, 6.99, 18.807], [2.552, 6.698, 20.948], [0.928, 2.862, 18.946], [4.306, 5.282, 21.427], [2.041, 6.216, 13.434], [4.308, 6.649, 22.902], [9.429, 8.884, 14.227], [9.555, 9.418, 21.14], [4.307, 3.841, 22.954], [4.133, 10.267, 15.533], [6.057, 9.416, 21.139], [6.125, 1.752, 18.828], [7.92, 0.378, 19.277], [7.779, 8.12, 19.115], [0.805, 1.401, 22.907], [0.728, 0.279, 19.216], [9.433, 6.976, 18.808], [2.556, 2.696, 22.532], [0.796, 5.547, 18.972], [7.804, 9.092, 22.956], [0.803, 9.094, 22.957], [2.737, 3.113, 17.064], [9.486, 8.528, 17.223], [2.627, 6.991, 18.874], [2.555, 7.946, 22.533], [4.307, 9.091, 22.956], [0.806, 3.844, 22.959], [8.958, 5.994, 17.074], [7.806, 1.401, 22.906], [4.335, 8.091, 19.096], [4.305, 1.399, 22.901], [2.556, 4.168, 21.143], [9.555, 1.447, 20.949], [6.056, 7.944, 22.529], [9.555, 7.945, 22.529], [5.31, 9.1, 14.36], [0.76, 9.526, 13.849], [4.252, 0.311, 19.25], [9.71, 3.309, 17.272], [6.012, 5.596, 17.317], [6.348, 2.568, 13.355], [3.94, 7.491, 14.366], [7.017, 7.902, 14.378], [6.025, 8.408, 17.232], [0.555, 4.903, 13.808], [7.31, 10.366, 13.869], [8.048, 4.369, 13.314], [1.009, 8.461, 15.472], [5.976, 3.11, 17.23], [2.412, 7.019, 15.661], [2.784, 1.519, 15.367], [7.713, 9.595, 17.719], [6.11, 0.391, 17.402], [0.761, 5.839, 15.809], [9.646, 7.133, 15.536]]}, "structure_after_r2SCAN": {"cell_angstrom": [10.5, 10.5, 28.0], "elements": "Si Si Si Si O Si O O O O O O O O Si O Si O O O O Si Si O Si O Si Si O Si O Si O O Si O O Si Si O Si O O O Si O Si O O O O O O O O Si O O O Si O O O O O O Si O O O Si O O O O Hf Hf Hf O O Hf O Hf O Hf O O Hf O O Hf Hf O O Hf Hf O O Hf Hf O O O O Hf O O Hf O Hf O O Hf O O O O O O O Hf O O O O Hf Hf O O O O O Hf Hf O O O O O O O O Hf Hf In Sc O O O O O O O Sc O Sc O O Sc In Sc O O Sc", "tags": "10110101010010101001100110010000001010010001110011011111001011010101111012222222211112211112212111111122111221212121221211121121221112221212222211111111111111111111", "positions_angstrom": [[5.515, 0.026, 11.382], [0.029, 0.477, 6.032], [4.978, 2.673, 12.712], [1.421, 1.074, 9.667], [0.359, 4.674, 5.393], [7.554, 1.215, 12.842], [9.82, 3.483, 7.415], [9.054, 1.579, 13.275], [0.684, 6.24, 7.602], [7.052, 0.678, 11.394], [0.181, 1.954, 5.38], [3.672, 9.9, 7.684], [10.157, 7.321, 9.968], [10.15, 7.222, 5.404], [5.372, 5.298, 11.18], [7.643, 7.976, 5.482], [10.326, 6.04, 8.95], [6.54, 6.491, 7.28], [8.519, 3.264, 5.112], [4.919, 10.34, 9.91], [0.406, 9.081, 11.554], [5.299, 6.483, 8.292], [2.772, 0.63, 7.082], [6.72, 5.388, 12.071], [8.137, 8.887, 13.438], [7.267, 3.893, 7.334], [9.726, 9.904, 8.553], [3.33, 7.134, 12.683], [4.418, 3.445, 7.783], [9.18, 8.419, 5.908], [9.658, 9.838, 5.232], [4.358, 3.107, 6.213], [4.987, 6.878, 5.201], [2.139, 1.494, 8.311], [10.148, 3.57, 10.532], [1.559, 10.446, 6.24], [5.43, 9.157, 12.201], [0.732, 6.16, 5.972], [6.57, 6.749, 5.691], [5.22, 8.012, 8.856], [3.713, 6.039, 5.864], [9.44, 8.628, 7.527], [3.912, 6.239, 7.468], [4.747, 3.832, 11.613], [4.184, 9.196, 9.025], [2.628, 8.634, 12.351], [8.556, 4.02, 8.289], [9.779, 0.637, 7.476], [4.648, 1.19, 12.158], [9.904, 3.93, 12.109], [2.232, 6.563, 5.471], [8.374, 3.618, 15.014], [5.593, 5.552, 9.607], [8.385, 8.328, 11.937], [8.713, 3.323, 9.772], [9.509, 8.522, 10.814], [7.074, 5.351, 5.041], [8.817, 5.601, 8.612], [7.983, 5.48, 18.928], [9.993, 3.36, 5.803], [0.445, 4.84, 9.886], [2.226, 0.391, 10.946], [3.708, 4.437, 5.516], [0.694, 10.118, 9.261], [3.584, 1.677, 6.124], [0.522, 2.216, 10.337], [7.146, 3.866, 5.709], [4.221, 6.417, 11.596], [2.838, 8.57, 9.791], [8.82, 9.636, 9.845], [1.981, 9.278, 10.932], [5.812, 2.971, 5.479], [9.842, 0.703, 16.668], [0.974, 6.586, 22.545], [7.978, 6.586, 22.538], [4.477, -0.033, 21.068], [6.226, 2.632, 22.168], [7.977, -0.031, 21.069], [6.227, 4.102, 20.775], [9.729, 6.631, 20.582], [9.726, 2.631, 22.175], [4.111, 2.89, 14.053], [4.549, 9.567, 17.276], [8.026, 2.823, 18.542], [0.999, 9.46, 17.214], [6.228, 6.63, 20.582], [9.728, 4.103, 20.784], [4.593, 4.221, 17.335], [9.414, 5.956, 13.698], [4.467, 5.472, 18.952], [9.907, 2.104, 15.08], [7.977, 5.217, 21.065], [7.973, 3.779, 22.595], [3.024, 5.623, 16.855], [0.977, 5.219, 21.071], [7.9, 4.253, 17.004], [4.494, 2.794, 18.772], [1.131, 0.837, 14.455], [1.195, 4.252, 16.952], [2.756, 1.682, 18.524], [0.983, 8.019, 18.624], [0.895, 3.403, 14.882], [2.724, 1.383, 20.586], [2.726, 9.355, 20.784], [9.794, 1.748, 18.474], [2.836, 8.284, 16.962], [2.608, 0.384, 16.971], [0.975, -0.031, 21.071], [6.229, 1.379, 20.585], [6.232, 6.909, 18.442], [2.723, 6.634, 20.587], [1.104, 2.812, 18.605], [4.477, 5.218, 21.066], [2.068, 6.254, 13.221], [4.478, 6.584, 22.541], [9.589, 9.077, 14.073], [9.726, 9.354, 20.779], [4.478, 3.777, 22.594], [4.28, 10.14, 15.251], [6.228, 9.352, 20.778], [6.308, 1.695, 18.471], [8.088, 0.319, 18.916], [7.905, 8.056, 18.773], [0.976, 1.337, 22.546], [0.899, 0.234, 18.892], [9.588, 6.936, 18.47], [2.727, 2.631, 22.171], [0.948, 5.495, 18.646], [7.975, 9.028, 22.596], [0.974, 9.029, 22.596], [2.907, 3.027, 16.748], [9.647, 8.516, 16.958], [2.779, 6.907, 18.527], [2.726, 7.882, 22.172], [4.477, 9.026, 22.595], [0.977, 3.779, 22.598], [9.022, 6.011, 16.739], [7.977, 1.336, 22.545], [4.496, 8.017, 18.776], [4.476, 1.335, 22.54], [2.727, 4.104, 20.782], [9.726, 1.382, 20.588], [6.227, 7.88, 22.168], [9.726, 7.88, 22.168], [5.499, 8.874, 14.236], [0.933, 9.6, 13.628], [4.422, 0.259, 18.927], [9.869, 3.285, 16.959], [6.17, 5.529, 16.944], [6.633, 2.575, 13.096], [4.091, 7.334, 14.12], [7.352, 7.873, 14.393], [6.143, 8.332, 16.879], [0.603, 4.948, 13.589], [7.325, 10.329, 13.754], [8.102, 4.516, 13.125], [1.158, 8.476, 15.206], [6.169, 3.039, 16.869], [2.495, 6.965, 15.361], [3.073, 1.444, 15.068], [7.843, 9.518, 17.374], [6.253, 0.322, 17.065], [0.819, 5.855, 15.569], [9.716, 7.198, 15.25]]}, "run_times": ["melt and quench of 2 cells with the learned potential PET-MAD, 64 runs (164 atoms): 2,433 to 5,319 s each on 4 vCPUs (AMD EPYC, Intel Xeon).", "r²SCAN relaxation, 126 runs (164 atoms): 102 to 1,076 s each on 16 vCPUs (AMD EPYC, Intel Xeon).", "HSE06 single point, 4 runs (164 atoms): 652 to 1,494 s each on 16 vCPUs (AMD EPYC, Intel Xeon)."]}